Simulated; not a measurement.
{"formula": "Ba2InO3F", "space_group": "P4/nmm", "property": "elastic stiffness", "method": {"name": "r²SCAN, from the stresses under strains of about 1% with the atoms relaxed, at 0 K", "program": "dft", "known_error": "In our tests of r²SCAN on semiconductors and insulators without moments, the bulk modulus was typically 6% from the measured one (167 crystals), and the shear modulus 4%, mostly too high (57)."}, "notes": ["The constants are the independent ones, in Voigt's notation, with x along a and y in the plane of a and b.", "The first three moduli are a polycrystal's, as Hill's means of Reuss's and Voigt's bounds, and they give the sound speeds and the Debye temperature. The hydrostatic bulk modulus is a single crystal's, in the limit of zero pressure. The minimum conductivity is Cahill's estimate of what vibrations alone would carry in the same solid fully disordered, at high temperature, and isn't the crystal's.", "An elastically stable crystal can still have unstable vibrations.", "The remaining notes are on the crystal's structure and ground state.", "The gap in r²SCAN is typically 20 to 30% too narrow, by our tests."], "structure": {"origin_choice": 2, "cell": {"a": 4.178, "c": 13.923}, "sites": [["Ba", "2c", 0.25, 0.25, 0.1021], ["Ba", "2c", 0.25, 0.25, 0.3801], ["In", "2c", 0.25, 0.25, 0.7663], ["O", "2c", 0.25, 0.25, 0.9179], ["O", "4f", 0.75, 0.25, 0.2591], ["F", "2c", 0.25, 0.25, 0.5743]], "relaxed_in": "r²SCAN", "starting_structure": "a calculated one from the Materials Project"}, "values": {"bulk_modulus_GPa": 90.6, "shear_modulus_GPa": 38.1, "young_modulus_GPa": 100, "poisson_ratio": 0.32, "elastically_stable": true, "elastic_constants_GPa": {"C11": 147, "C12": 75.0, "C13": 61.7, "C33": 129, "C44": 32.6, "C66": 53.9}, "density_g_per_cm3": 6.24, "hydrostatic_bulk_modulus_GPa": 90.2, "bulk_modulus_bounds_GPa": [90.2, 91.1], "shear_modulus_bounds_GPa": [37.4, 38.8], "universal_anisotropy_index": 0.2, "bulk_over_shear_modulus": 2.38, "young_moduli_along_x_y_z_GPa": [100.0, 100.0, 94.5], "linear_compressibilities_along_x_y_z_per_TPa": [3.2, 3.2, 4.7], "longitudinal_sound_speed_km_per_s": 4.76, "transverse_sound_speed_km_per_s": 2.47, "mean_sound_speed_km_per_s": 2.77, "debye_temperature_K": 318, "minimum_lattice_thermal_conductivity_W_per_m_K": 0.81}, "ground_state": {"method": "r²SCAN", "program": "dft", "energy_above_hull_meV_per_atom": 0, "magnetic_order": "none"}, "run_times": {"this_property": ["r²SCAN relaxation in a fixed cell for the elastic constants, 4 runs (14 atoms, 100 k-points): from 9 s (6 steps) to 14 s (5 steps) on 16 vCPUs (AMD EPYC), summing to 49 s.", "r²SCAN relaxation in a fixed cell for the elastic constants (14 atoms, 100 k-points, 4 steps): 21 s on 4 vCPUs (AMD EPYC).", "Together these used 14 vCPU-minutes."]}}